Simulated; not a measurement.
{"formula": "In2ZrF6", "space_group": "P-3m1", "property": "effective masses", "method": {"name": "r²SCAN+rVV10 without spin–orbit coupling or phonons, as the bare bands' conductivity masses, averaged over each edge's carriers at 300 K", "program": "The DFT code and BoltzTraP2 26.3.1", "known_error": "In our tests against HSE06 with spin–orbit coupling, r²SCAN's mean masses were 8% off for the electrons of 12 semiconductors and 13% off for the holes of nine, which were mostly too light."}, "notes": ["A carrier's mass is the harmonic mean over directions.", "The distance to the next band is the least at one k-point, among the states within 0.1 eV of the edge.", "The remaining notes are on the crystal's structure and ground state.", "The gap of a halide in r²SCAN+rVV10 is typically 25 to 35% too narrow, by our tests."], "caution": "The crystal's structure or ground state is in some doubt; see the notes after the results.", "structure": {"cell": {"a": 5.74, "c": 6.372}, "sites": [["In", "2d", "1/3", "2/3", 0.4295], ["Zr", "1a", 0, 0, 0], ["F", "6i", 0.1642, 0.8358, 0.1847]], "relaxed_in": "r²SCAN+rVV10", "starting_structure": "a calculated one from the Alexandria database"}, "values": {"electron_mass_mₑ": 0.66, "electron_masses_by_direction_mₑ": {"in the ab plane": 0.52, "along c": 1.5}, "electron_density_of_states_mass_mₑ": 1.1, "effective_density_of_conduction_states_at_300_K_per_cm3": 3e+19, "conduction_bottom_at": "K", "distance_to_the_next_conduction_band_eV": 1.57, "hole_mass_mₑ": 0.34, "hole_masses_by_direction_mₑ": {"in the ab plane": 0.23, "along c": 12}, "hole_density_of_states_mass_mₑ": 0.72, "effective_density_of_valence_states_at_300_K_per_cm3": 1.5e+19, "valence_top_at": "Γ", "distance_to_the_next_valence_band_eV": "over 3"}, "ground_state": {"method": "r²SCAN+rVV10", "program": "dft", "energy_above_hull_meV_per_atom": 69, "magnetic_order": "none"}, "notes_on_the_results": {"notes": ["Holes, whose edge lies at Γ: 0.23 mₑ in the ab plane and 12.4 along c, with a harmonic mean of 0.34. Their density-of-states mass, with all bands and valleys, is 0.72 mₑ. At the edge's own wavevector, the next band lies 3.79 eV lower. Among the states within 0.1 eV of the edge, that vertical distance falls to about 3.18 eV.", "The remaining notes are on the crystal's structure and ground state.", "The crystal's relaxation moved far from the starting structure."]}, "run_times": {"this_property": ["r²SCAN+rVV10 single point with band energies (9 atoms, 4×4×4 k-mesh, bands at 44 k-points): 5 s on 4 vCPUs (AMD EPYC).", "r²SCAN+rVV10 single point with band energies, 5 runs (9 atoms, 4×4×4 k-mesh): from 7 s (bands at 157 k-points) to 10 s (bands at 320 k-points) on 16 vCPUs (AMD EPYC), summing to 42 s.", "BoltzTraP2, band interpolation and Boltzmann transport (9 atoms, 2 bands, 523 irreducible k-points): 29 s on 4 vCPUs (Intel Xeon).", "Together these used 13 vCPU-minutes."]}}